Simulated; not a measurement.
{"formula": "SbOF", "space_group": "Pnma", "property": "band gap under pressure", "method": {"name": "r²SCAN+rVV10, from cells of slightly less and more volume with the shape and atoms relaxed, at 0 K", "program": "dft", "known_error": "In our tests of r²SCAN on nine mostly stiff crystals without moments, the gap's dE/d ln V was on average 1.0 eV from the measured one and its dE/dP 7 meV per GPa, though a soft crystal's error per GPa can be many times that."}, "notes": ["Its molecules, chains or layers are only weakly bound to one another, so the modulus, and any slope per GPa, is rough.", "The slopes leave out spin–orbit coupling, which can change them.", "The remaining notes are on the crystal's structure and ground state.", "The gap in r²SCAN+rVV10 is typically 20 to 30% too narrow, by our tests."], "caution": "Some of these results are doubtful; see the notes after them.", "values": {"gap_slope_with_pressure_meV_per_GPa": -35.3, "gap_slope_with_log_volume_eV": 1.04, "least_direct_gap_slope_with_log_volume_eV": 0.59, "hydrostatic_bulk_modulus_GPa": 29.6}, "structure": {"cell": {"a": 8.861, "b": 4.074, "c": 5.36}, "sites": [["Sb", "4c", 0.0718, 0.25, 0.2188], ["O", "4c", 0.4426, 0.25, 0.5891], ["F", "4c", 0.2666, 0.25, 0.0428]], "relaxed_in": "r²SCAN+rVV10", "starting_structure": "a measured one from the Crystallography Open Database"}, "ground_state": {"method": "r²SCAN+rVV10", "program": "dft", "energy_above_hull_meV_per_atom": 0, "band_gap_eV": 3.53, "band_gap_with_spin_orbit_eV": 3.5, "magnetic_order": "none"}, "notes_on_the_results": {"notes": ["With 2% less and more volume (steps of 0.02 in ln V), and the shape and atoms relaxed, the pressure changes by +0.64 and −0.54 GPa, which is a bulk modulus of 29.6 GPa. Each 1% of volume changes a by 0.27%, b by 0.12% and c by 0.61%.", "The r²SCAN+rVV10 gap changes by −19 meV when squeezed and by +22 meV when stretched, so dE/d ln V is 1.04 eV and dE/dP is −35.3 meV per GPa.", "The least direct gap changes by −10 meV when squeezed and by +13 meV when stretched, so its dE/d ln V is 0.59 eV and its dE/dP is −19.9 meV per GPa.", "A slope of under 1 eV in the volume is within the method's error, so even its sign is unsure."]}, "run_times": {"this_property": ["r²SCAN+rVV10 relaxation in a fixed cell, 6 runs (12 atoms, 180 k-points): from 7 s (1 step) to 11 s (4 steps) on 16 vCPUs (AMD EPYC), summing to 58 s.", "r²SCAN+rVV10 single point with band energies, 3 runs (12 atoms, 48 k-points, bands at 60 k-points): 6 to 8 s each on 16 vCPUs (AMD EPYC), summing to 20 s.", "Together these used 21 vCPU-minutes."]}}